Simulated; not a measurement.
{"formula": "C2H8CdN4O8Re2S2", "space_group": "P-1", "property": "orbital make-up of the electronic states", "method": {"name": "r²SCAN+rVV10, with Löwdin's projections of the states", "program": "our DFT code", "known_error": "In our tests on 61 crystals, our DFT code and VASP agreed within 0.05 eV on a centre and 1 point on a share nine times in ten, but another choice of orbitals often changes a share by 10 to 60% of itself, and typically moves a centre by 0.1 eV, or by 0.3 for an early metal's d and 0.7 for a metal's p."}, "notes": ["Our DFT code projects the states on free atoms' orbitals, made orthogonal by Löwdin's method, and our own script averages over energy, so counts and shares are approximate.", "A shell's centre is the mean energy of the middle 80% of its filled states, over all its element's atoms, and its marks are the means around their 10% and 90% points. Its count includes its share of the bonds, so a formally empty shell has one too.", "In our tests against measurement (in arXiv:1505.05245 and arXiv:2007.11150), r²SCAN put the d states of Zn and Cd 1.6 to 3.2 eV too high.", "Energies are from the valence-band top, and states are counted down to −12 eV, or −17 for Cd 4d. A shell may have gaps between its marks, so its centre is a mean and needn't be a level. Weight in a distant band can pull a mark far out, and the centre too.", "The shares of the highest filled and the lowest empty state are means over any states that are degenerate with them. Those within 0.3 eV can differ, since a flatter band nearby can outweigh that state.", "The rest of the states lies in shells that aren't named, such as most elements' outer s, or in no orbital, as between the atoms. Most metals' empty p shells aren't projected on, so their neighbours' counts and shares take in part of that weight.", "These states are calculated without spin–orbit coupling, which would split Re 5d.", "The remaining notes are on the crystal's structure and ground state.", "The gap in r²SCAN+rVV10 is typically 20 to 30% too narrow, by our tests."], "caution": "Some of these results are doubtful; see the notes after them.", "values": {"filled_shells": {"Cd 4d": {"electrons_per_atom": 10.0, "centre_eV": -7.13, "lower_mark_eV": -7.6, "upper_mark_eV": -5.8}, "Re 5d": {"electrons_per_atom": 3.9, "centre_eV": -5.31, "lower_mark_eV": -6.0, "upper_mark_eV": -4.7}, "C 2p": {"electrons_per_atom": 1.9, "centre_eV": -5.85, "lower_mark_eV": -9.0, "upper_mark_eV": -3.9}, "O 2p": {"electrons_per_atom": 4.7, "centre_eV": -3.19, "lower_mark_eV": -5.6, "upper_mark_eV": -1.6}, "N 2p": {"electrons_per_atom": 4.0, "centre_eV": -5.59, "lower_mark_eV": -9.6, "upper_mark_eV": -0.9}, "H 1s": {"electrons_per_atom": 0.5, "centre_eV": -7.84, "lower_mark_eV": -10.3, "upper_mark_eV": -5.1}, "S 3p": {"electrons_per_atom": 4.5, "centre_eV": -1.7, "lower_mark_eV": -5.4, "upper_mark_eV": -0.2}}, "shares_within_0.3_eV_of_the_valence_band_top_percent": {"S 3p": 78, "N 2p": 11, "O 2p": 5, "Cd 4d": 2, "C 2p": 1, "the rest": 3}, "shares_within_0.3_eV_of_the_conduction_band_bottom_percent": {"Re 5d": 47, "O 2p": 42, "S 3p": 1, "H 1s": 1, "N 2p": 1, "C 2p": 1, "the rest": 7}, "shares_of_the_highest_filled_state_percent": {"S 3p": 79, "N 2p": 16, "O 2p": 3, "Cd 4d": 1, "the rest": 1}, "shares_of_the_lowest_empty_state_percent": {"Re 5d": 46, "O 2p": 38, "S 3p": 3, "H 1s": 1, "the rest": 12}}, "structure": {"cell": {"a": 8.749, "b": 8.968, "c": 9.899, "alpha": 77.15, "beta": 67.94, "gamma": 66.39}, "sites": [["Cd", "2i", 0.0933, 0.2898, 0.4202], ["Re", "2i", 0.0151, 0.9693, 0.7506], ["Re", "2i", 0.2111, 0.5788, 0.0568], ["C", "2i", 0.3742, 0.4653, 0.4132], ["C", "2i", 0.4999, 0.0089, 0.7822], ["O", "2i", -0.007, 0.2715, 0.9055], ["O", "2i", 0.0165, 0.8413, 0.3509], ["O", "2i", 0.0713, 0.8179, 0.6386], ["O", "2i", 0.1865, 0.9179, 0.8165], ["O", "2i", 0.1747, 0.0263, 0.1078], ["O", "2i", 0.2013, 0.411, 0.1876], ["O", "2i", 0.2717, 0.5205, 0.8834], ["O", "2i", 0.3601, 0.6531, 0.0649], ["N", "2i", 0.3672, 0.1508, 0.8111], ["N", "2i", 0.3871, 0.6112, 0.3684], ["N", "2i", 0.4989, 0.6645, 0.6497], ["N", "2i", 0.4888, 0.1108, 0.1132], ["H", "2i", 0.263, 0.1536, 0.9033], ["H", "2i", 0.2884, 0.7122, 0.4123], ["H", "2i", 0.3374, 0.2298, 0.7264], ["H", "2i", 0.3905, 0.6525, 0.7316], ["H", "2i", 0.3893, 0.2196, 0.1332], ["H", "2i", 0.4073, 0.8973, 0.9801], ["H", "2i", 0.4839, 0.6251, 0.2752], ["H", "2i", 0.5051, 0.7772, 0.6128], ["S", "2i", 0.1953, 0.4385, 0.5583], ["S", "2i", 0.3466, 0.0088, 0.3907]], "relaxed_in": "r²SCAN+rVV10", "starting_structure": "a measured one from the Crystallography Open Database"}, "ground_state": {"method": "r²SCAN+rVV10", "program": "our DFT code", "energy_above_hull_meV_per_atom": 100, "magnetic_order": "none"}, "notes_on_the_results": {"notes": ["What a shell has below the lowest energy that is counted, as in the 2s bands of N, O and F, is left out, so its count can be short. That limit may run through a band here, so the marks and centres of H 1s may depend on it."]}, "run_times": {"this_property": ["Our DFT code, r²SCAN+rVV10 single point with density of states (54 atoms, 36 k-points, 336-point k-mesh for the density of states): 3.8 min on 16 vCPUs (AMD EPYC)."]}}